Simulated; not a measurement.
{"formula": "ZrFe6Al6", "space_group": "Immm", "property": "a calculation that gave no result", "of": {"calculation": "magnetocrystalline anisotropy", "settings": {"functional": "r2SCAN", "self-consistent": false}}, "method": {"name": "magnetocrystalline anisotropy, for the crystal as relaxed in r²SCAN", "program": "dft"}, "notes": ["The remaining notes are on the crystal's structure and ground state.", "r²SCAN can give a metal moments that are too large, or that the real one lacks, and can choose the wrong order."], "structure": {"cell": {"a": 4.925, "b": 8.499, "c": 8.518}, "sites": [["Zr", "2a", 0, 0, 0], ["Fe", "4h", 0, 0.2604, 0.5], ["Fe", "8k", 0.25, 0.25, 0.25], ["Al", "4g", 0, 0.3351, 0], ["Al", "4i", 0, 0, 0.3442], ["Al", "4j", 0.5, 0, 0.1866]], "relaxed_in": "r²SCAN", "starting_structure": "a calculated one from the Materials Project"}, "ground_state": {"method": "r²SCAN", "program": "dft", "energy_above_hull_meV_per_atom": 0, "magnetic_order": "ferromagnetic"}, "notes_on_the_results": {"notes": ["The anisotropy is not settled, since the spins' response to spin–orbit coupling comes out unstable. An unstable response may be the method's fault, or the calculated collinear order may be no minimum."]}, "run_times": {"this_calculation": ["r²SCAN single point with force-theorem magnetic anisotropy, stopped by an error, 3 runs (13 atoms, 324 k-points, spin-polarised): 55 s to 1.8 min each on 16 vCPUs (AMD EPYC), summing to 3.6 min."]}}